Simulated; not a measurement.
{"formula": "Be2(BO3)(OH)·H2O", "space_group": "P1", "property": "lattice thermal conductivity", "of": {"temperature_K": 600}, "method": {"name": "the phonons' Boltzmann equation with three-phonon, four-phonon and isotope scattering, and wave-like tunnelling between branches, on forces from r²SCAN+rVV10", "program": "The DFT code, phono3py 4.13 and FourPhonon 1.3, with our own scripts for the force constants", "known_error": "Our test against measurement left out runs that failed such a check."}, "notes": ["The crystal is taken as perfectly ordered, and any mixing of its elements on one kind of site, as in a solid solution, would usually lower the conductivity, and greatly if their masses differ widely.", "An element's sites are numbered in the order in which the structure lists them.", "Wavevectors q are in the reciprocal axes of the conventional cell.", "The remaining notes are on the crystal's structure and ground state.", "The gap in r²SCAN+rVV10 is typically 20 to 30% too narrow, by our tests."], "caution": "Some of these results are doubtful; see the notes after them.", "values": {"conductivity_W_per_m_K": null}, "structure": {"cell": {"a": 4.413, "b": 4.427, "c": 5.241, "alpha": 91.36, "beta": 91.08, "gamma": 119.84}, "sites": [["Be", "1a", 0, 0, 0], ["Be", "1a", 0.3391, 0.678, 0.2064], ["H", "1a", 0.1253, 0.8639, 0.6099], ["H", "1a", 0.2359, 0.4684, 0.583], ["H", "1a", 0.7478, 0.8681, 0.6072], ["B", "1a", 0.6704, 0.3404, 0.0981], ["O", "1a", 0.3456, 0.6987, 0.5123], ["O", "1a", 0.3617, 0.0321, 0.1011], ["O", "1a", 0.6708, 0.6499, 0.101], ["O", "1a", 0.9797, 0.3398, 0.0917], ["O", "1a", 0.9941, 0.9798, 0.6845]], "relaxed_in": "r²SCAN+rVV10", "starting_structure": "a calculated one from the Open Quantum Materials Database"}, "ground_state": {"method": "r²SCAN+rVV10", "program": "dft", "energy_above_hull_meV_per_atom": 0, "magnetic_order": "none"}, "notes_on_the_results": {"notes": ["The conductivity isn't settled, since much of the heat would pass by tunnelling between modes, which this method overestimates in a crystal of weakly bound layers, chains or molecules.", "The solution itself came to 5.04 W/(m K), as a mean over directions. That and the figures below may be far off, and count as no values. The force constants were fitted to the forces in 296 randomly displaced supercells, with Born charges found by perturbation theory with r²SCAN.", "By direction, the solution came to 6.50 W/(m K) along a, 5.90 along b and 2.92 along c, and its principal values are 2.88, 5.71 and 6.52. The lowest lies 6° from c. The lowest isn't settled, since much of it is tunnelling between modes, which this method overestimates across weakly bound layers or chains.", "The heat capacity is 3.64 MJ/(m³ K). In displacements as large as classical thermal motion's, the cubic forces are 22% of the harmonic ones. The strongest bonds set that figure, which says little of a loosely held atom. Over all the modes, most of which carry little heat, the phonons' widths are on average 6.9% of their frequencies, and would be 3.0% without four-phonon scattering. Four-phonon collisions make 30% of the scattering of those that carry the heat.", "Half of the heat is carried by phonons below 138 cm⁻¹, and nine tenths below 565, in a spectrum that reaches 3632 and whose widest gap runs from 1652 to 2544. Half is carried by free paths of over 4.6 nm, in modes that hold 2.2% of the heat capacity. Half is carried by phonons that are faster than 4.4 km/s, and half by those that live longer than 0.98 ps. These medians follow whichever modes still carry the heat, so more scattering can raise them.", "By frequency, in steps of 100 cm⁻¹ from zero, the shares of the heat are 38, 25, 12, 5, 5, 10 and 3%, with 3% above 700. By branch, counted from the lowest at each wavevector, the first 6 carry 18, 23, 14, 10, 6 and 3%, and the other 27 together 25%.", "These are the 8 modes with the largest shares of the heat on this mesh of 729 wavevectors, each with its number of equivalent wavevectors, its frequency, speed and lifetime, and their joint share: branch 2 at q = (0, 1/9, 0), ×2, 65 cm⁻¹, 6.1 km/s, 12 ps, 3.1%; branch 2 at q = (1/9, 0, 0), ×2, 65 cm⁻¹, 6.3 km/s, 12 ps, 3.0%; branch 2 at q = (1/9, −1/9, 0), ×2, 67 cm⁻¹, 6.2 km/s, 9.1 ps, 2.3%; branch 3 at q = (0, 0, 1/9), ×2, 42 cm⁻¹, 5.9 km/s, 12 ps, 2.1%; branch 2 at q = (0, 1/9, −1/9), ×2, 63 cm⁻¹, 5.6 km/s, 8.4 ps, 1.4%; branch 1 at q = (0, 0, 1/9), ×2, 22 cm⁻¹, 4.3 km/s, 14 ps, 1.3%; branch 2 at q = (1/9, 0, 1/9), ×2, 62 cm⁻¹, 5.7 km/s, 7.0 ps, 1.2%; branch 2 at q = (−1/9, 1/9, 1/9), ×2, 66 cm⁻¹, 5.7 km/s, 6.8 ps, 1.2%. The modes nearest Γ also stand for the longer waves that the mesh misses, so their shares, and those of the lowest frequencies, depend on the mesh. The four-phonon rates are sampled at random, so the lifetime and share of a mode that is scattered mostly that way can be far off.", "It would be 38% higher without four-phonon scattering, the same with one isotope of each element, and 1% lower by relaxation times, which treat every collision as resisting the flow. Tunnelling between modes gives 25% of it, or 1.3 W/(m K), which is left out of the shares of the heat above. Our own correction for the longest sound waves, which phono3py's mesh samples poorly, gives 9% of the conductivity. In grains of 100 nm, whose walls scatter every phonon, it is 4.53 W/(m K), or 90% as much. That includes 1.3 W/(m K) of tunnelling, which was calculated again with the walls' scattering added to the modes' widths. Of the heat in those grains, tunnelling aside, half is carried below 154 cm⁻¹ and nine tenths below 570, and the lowest three branches carry 50%. Tunnelling isn't calculated again for the mean values without four-phonon scattering and with one isotope of each element, but is held at 1.3 W/(m K).", "By the fitted force constants, the lowest optical mode at Γ is 130 cm⁻¹, with 90% of its kinetic energy on O (25% on O4 and 23% on O1); and the lowest mode of the waves that double the cell, at q = (0, 0, 1/2), is 67 cm⁻¹, with 72% of its kinetic energy on O (24% on O4 and 21% on O3), 15% on Be and 12% on B. A mode can be low because its atoms are heavy, so these shares needn't show which atom is held most loosely.", "At 600 K its phonons are strongly damped. Heat then also shifts their frequencies, which is left out, and can change the value by a third or more. The widths and the four-phonon share may be too high, and the conductivity too low, since the crystal has stiff bonds, with phonons up to 3632 cm⁻¹, and where such bonds swing, as in a molecular ion, this method can overstate four-phonon scattering. Hydrogen's zero-point motion is large, and its effect on the force constants is left out. In our test, r²SCAN gave LiH 1.5 times its measured conductivity, and NaH 3 times a pressed pellet's.", "A separate calculation of its harmonic spectrum, by frozen waves, found no imaginary mode at its own wavevectors."]}, "run_times": {"this_property": ["Drawing of randomly displaced supercells: 3 s on 4 vCPUs (AMD EPYC).", "r²SCAN+rVV10 single point, 134 runs: from 4 s (44 atoms, 12 k-points) to 9 s (55 atoms, 12 k-points) on 16 vCPUs (AMD EPYC), summing to 14 min.", "r²SCAN+rVV10 single point, 166 runs: from 6 s (33 atoms, 9 k-points) to 13 s (33 atoms, 12 k-points) on 4 vCPUs (AMD EPYC), summing to 26 min.", "r²SCAN DFPT permittivity and Born charges with their ground state (11 atoms, 120 k-points, further k-points of its own for the field's response): 8 s on 16 vCPUs (AMD EPYC).", "phono3py and FourPhonon, phonon Boltzmann transport with three-phonon scattering and randomly sampled four-phonon processes, after a fit of force constants to given forces (11 atoms, 729 three-phonon q-points): 15 min on 16 vCPUs (Intel Xeon).", "Together these used 9.5 vCPU-hours."]}}